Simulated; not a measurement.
{"formula": "C7H5Cl3O", "space_group": "P2_1/c", "property": "band gap", "method": {"name": "HSE06, without phonons or spin–orbit coupling, but for the values that name the coupling", "program": "dft", "known_error": "In our tests on crystals of molecules or rare-gas atoms, HSE06's gap was 2 to 4.6 eV narrower than our G₀W₀'s and 3.8 narrower than one measured band gap, though 0.3 above one edge of absorption."}, "notes": ["HSE06's band edges were sought on its k-mesh, at points where the ground state's bands lie at or near their edges, and where its own levels pointed to a narrower gap. So a place that symmetry doesn't fix is usually taken from those bands, and is only rough.", "Coordinates of k are in the reciprocal axes of the conventional cell."], "structure": {"cell": {"a": 14.618, "b": 3.904, "c": 16.012, "beta": 119.75}, "sites": [["C", "4e", 0.0266, 0.193, 0.1129], ["C", "4e", 0.2099, 0.091, 0.1944], ["C", "4e", 0.2518, 0.0245, 0.2926], ["C", "4e", 0.2745, 0.2375, 0.6665], ["C", "4e", 0.3532, 0.1209, 0.3607], ["C", "4e", 0.3764, 0.1381, 0.7328], ["C", "4e", 0.4141, 0.2109, 0.8292], ["H", "4e", 0.0274, 0.2351, 0.1807], ["H", "4e", 0.0445, 0.5573, 0.4379], ["H", "4e", 0.0319, 0.0619, 0.583], ["H", "4e", 0.3835, 0.0642, 0.436], ["H", "4e", 0.4242, 0.004, 0.7091], ["O", "4e", 0.1135, 0.5235, 0.6281], ["Cl", "4e", 0.1741, 0.684, 0.83], ["Cl", "4e", 0.2262, 0.145, 0.5466], ["Cl", "4e", 0.4585, 0.5864, 0.5879]], "relaxed_in": "r²SCAN+rVV10", "starting_structure": "a measured one from the Crystallography Open Database"}, "values": {"band_gap_eV": 4.95, "gap_type": "direct", "valence_top_at": "near k = (0.42, 0, −0.55)", "conduction_bottom_at": "near k = (0.42, 0, −0.55)", "least_direct_gap_eV": 4.95, "band_gap_with_spin_orbit_eV": 4.94}, "ground_state": {"method": "r²SCAN+rVV10", "program": "dft", "energy_above_hull_meV_per_atom": 279, "band_gap_eV": 4.15, "magnetic_order": "none"}, "notes_on_the_results": {"notes": ["The gap with spin–orbit coupling is HSE06's, less the 0.01 eV that the coupling takes from the gap in r²SCAN on this structure."]}, "run_times": {"this_property": ["HSE06 single point with band energies (64 atoms, 15 k-points, bands at 11 k-points): 73 s on 32 vCPUs (Intel Xeon).", "r²SCAN single point, 2 runs (64 atoms): 9 s (18 k-points) and 32 s (56 k-points) on 16 vCPUs.", "r²SCAN single point with band energies, 3 runs (64 atoms, 18 k-points): from 20 s (bands at 43 k-points) to 40 s (bands at 63 k-points) on 16 vCPUs (AMD EPYC), summing to 83 s.", "r²SCAN+SOC single point with band energies (64 atoms, 18 k-points, with a search for the band edges over many further k-points): 2.4 min on 16 vCPUs (Intel Xeon).", "Together these used 1.8 vCPU-hours.", "Of these, the runs added for a study of the band edges with spin–orbit coupling (methods run: r²SCAN, r²SCAN+SOC) used 71 vCPU-minutes.", "A calculation may also rest on runs that weren't added for it."]}}